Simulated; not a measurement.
{"formula": "C10H6Cd2O10", "space_group": "C2/c", "property": "relaxed structure and formation energy", "method": {"name": "r²SCAN+rVV10", "program": "dft", "known_error": "On molecular and organic crystals with hydrogen in our tests, none with a Hubbard U, it put 14 formation energies 0.1 eV per atom below their measured enthalpies, and made volumes 5% too small, on average. Its competing phases and elements may have used any of our builds. Put on one zero, their energies agreed within 0.13 meV per atom in nine of ten, but about one magnetic run in fifty ended in another state."}, "notes": ["The hull is built from a list of measured and predicted phases of these elements, in the same method. Most of those were relaxed by a learned potential and then loosely by DFT, which in a few left the potential's cell as it was.", "The formation energy leaves out zero-point energy, which matters with so much hydrogen.", "An organic compound can lie far above the hull and still keep, since its bonds change only over high barriers.", "The groups are judged by their atoms' distances, and leave out bonds to metals.", "A label such as H1 counts that element's sites, in the structure's order.", "The formation energy is relative to hcp Cd, H₂ molecules, graphite and O₂ molecules.", "Our list of phases has no other structure of this formula, so none was compared.", "The gap in r²SCAN+rVV10 is typically 20 to 30% too narrow, by our tests."], "structure": {"cell": {"a": 15.631, "b": 10.52, "c": 7.307, "beta": 112.14}, "sites": [["Cd", "8f", 0.19, 0.0862, 0.4654], ["H", "8f", 0.0301, 0.1509, 0.1223], ["H", "8f", 0.0752, 0.3976, 0.232], ["H", "8f", 0.121, 0.1799, 0.1007], ["C", "8f", 0.0426, 0.487, 0.2414], ["C", "8f", 0.0426, 0.2836, 0.7396], ["C", "8f", 0.0857, 0.3988, 0.7308], ["C", "8f", 0.0899, 0.1592, 0.7396], ["C", "8f", 0.1733, 0.4035, 0.6942], ["O", "8f", 0.0713, 0.0992, 0.5803], ["O", "8f", 0.0911, 0.1878, 0.1973], ["O", "8f", 0.1447, 0.1218, 0.9064], ["O", "8f", 0.1964, 0.3105, 0.6122], ["O", "8f", 0.2206, 0.4951, 0.2334]], "relaxed_in": "r²SCAN+rVV10", "before_relaxation": {"source": "a measured one from the Crystallography Open Database", "space_group": "C2/c", "cell": {"a": 15.674, "b": 10.578, "c": 7.433, "beta": 110.76}, "sites": [["Cd", "8f", 0.1883, 0.0844, 0.4597], ["H", "8f", 0.0373, 0.154, 0.146], ["H", "8f", 0.0709, 0.4125, 0.2376], ["H", "8f", 0.1203, 0.183, 0.114], ["C", "8f", 0.0422, 0.4889, 0.2416], ["C", "8f", 0.0426, 0.2834, 0.7393], ["C", "8f", 0.0854, 0.3983, 0.7304], ["C", "8f", 0.0893, 0.1595, 0.7353], ["C", "8f", 0.1744, 0.4042, 0.6972], ["O", "8f", 0.0732, 0.1039, 0.578], ["O", "8f", 0.0927, 0.1855, 0.1982], ["O", "8f", 0.1396, 0.1184, 0.896], ["O", "8f", 0.1963, 0.3154, 0.6077], ["O", "8f", 0.2231, 0.4984, 0.2472]]}}, "values": {"formation_energy_eV_per_atom": -0.833, "energy_above_hull_meV_per_atom": 136, "cohesive_energy_eV_per_atom": 5.2, "band_gap_eV": 3.17, "gap_is_direct": false, "least_direct_gap_eV": 3.19, "density_g_per_cm3": 3.05, "volume_Å3_per_atom": 9.94, "magnetic_order": "none", "covalent_groups_of_non_metals_per_formula_unit": {"H2O": 2, "C10H2O8": 1}, "dimensions_of_bonding": 3, "is_polar": false, "nearest_neighbours_Å": {"H–O": 0.98, "H–C": 1.08, "C–O": 1.26, "C–C": 1.38, "Cd–O": 2.26}, "neighbours": {"Cd": "7 O at 2.26 to 2.58 Å [distorted CdO₇ pentagonal bipyramid]", "H1": "1 O at 0.98 Å, facing 1 O at 1.80 Å (O–H···O 161°)", "H2": "1 C at 1.08 Å", "H3": "1 O at 0.99 Å, facing 1 O at 1.71 Å (O–H···O 159°)", "C1": "1 H at 1.08 Å and 2 C at 1.38 and 1.39 Å (C–C–C 120°)", "C2 and C3": "3 C at 1.39 to 1.50 Å", "C4 and C5": "2 O at 1.26 to 1.27 Å (121 to 125° apart) and 1 C at 1.49 to 1.50 Å", "O1 and O3": "1 C at 1.26 Å and 1 Cd at 2.29 to 2.31 Å (C–O–Cd 115 to 122°)", "O2": "2 H at 0.98 and 0.99 Å (101° apart) and 1 Cd at 2.26 Å", "O4 and O5": "1 C at 1.27 Å and 2 Cd at 2.28 to 2.58 Å"}, "shortest_distances_of_other_pairs_Å": {"Cd–C": 2.8, "Cd–Cd": 3.86}, "lowest_mixture_of_other_formulas": [{"formula": "CdCO3", "space_group": "R-3c", "share_of_atoms": 0.357, "formation_energy_eV_per_atom": -1.547, "structure_is_from": "the Materials Project"}, {"formula": "H2O", "space_group": "R-3", "share_of_atoms": 0.321, "formation_energy_eV_per_atom": -1.067, "structure_is_from": "the Materials Project"}, {"formula": "C", "share_of_atoms": 0.268}, {"formula": "CO2", "space_group": "Pa-3", "share_of_atoms": 0.054, "formation_energy_eV_per_atom": -1.384, "structure_is_from": "the Materials Project"}], "energy_above_that_mixture_meV_per_atom": 136}, "measured": ["Measured at an unlisted temperature: a = 15.674 Å, b = 10.578 Å, c = 7.433 Å and β = 110.76° (Inorganic Chemistry, 2010; COD 4314779). The relaxed volume is 3.4% smaller. In the measured cell, the relaxed fractional coordinates put every atom but H within 0.11 Å of its measured place, and every H within 0.19 Å. A measured place of H is often rough, above all where it was found with X-rays, which hardly see H and put it too near the atom that it is bonded to.", "Measured: volume 10.29 Å³/atom (293 K, diffraction)."], "notes_on_the_results": {"notes": ["DFT reaches this structure both by itself and after a learned potential has taken the relaxation's first steps. No distortion of lower symmetry was looked for, except any that an order of spins or orbitals brings, so the crystal may be unstable against one.", "Through its 7 O, Cd shares an edge with 1 Cd, and corners with 2 Cd. That count leaves out C.", "The relaxed crystal is itself among the listed phases, and the Materials Project or the COD lists a sample in its space group.", "No moments survive from a start with parallel spins.", "The band gap is indirect, from the zone-boundary point k = (1, 0, 0) to Γ. The least direct gap lies at Γ. Here k is in the reciprocal axes of the conventional cell."]}, "run_times": {"relaxation_and_ground_state": ["The learned potential PET-MAD, first guess at the structure, which DFT may not use (56 atoms): 24 s on 4 vCPUs (AMD EPYC).", "r²SCAN+rVV10 single point, 3 runs (56 atoms): from 15 s (24 k-points, spin-polarised) to 16 s (75 k-points) on 16 vCPUs (AMD EPYC), summing to 47 s.", "r²SCAN+rVV10 relaxation, 2 runs (56 atoms, 9 steps): 20 s (12 k-points) and 27 s (24 k-points) on 16 vCPUs (AMD EPYC).", "r²SCAN+rVV10 single point with band energies, 2 runs (56 atoms, 24 k-points): 13 s (bands at 16 k-points) and 35 s (bands at 51 k-points) on 16 vCPUs (AMD EPYC).", "Together these used 39 vCPU-minutes."]}}